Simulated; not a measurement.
{"material": "amorphous Si₆₉Ti₁₃B₁₁Al₇ oxide", "family": "silicate glasses and oxynitrides", "design": {"base": "Si", "second": "Al", "second_percent": 7, "third": "Ti", "third_percent": 13, "fourth": "B", "fourth_percent": 11, "nitrogen": 0}, "nominal_atomic_percent": {"Al": 2.41, "B": 3.78, "O": 65.64, "Si": 23.71, "Ti": 4.47}, "method": "The learned potential PET-MAD-S 1.6 cooled 6 melts of about 100 atoms (starting temperature 4100 to 4500 K) at 110 to 120 K/ps, with its pressure corrected to DFT's, to 45% of their starting temperature, and then to 300 K in a few ps. r²SCAN+rVV10 then relaxed each glass's atoms and volume at 0 K. Springs kept the hot anions from pairing. So fast a quench leaves more disorder than a real glass has, and the composition may really crystallise or unmix. VASP then calculated the cells in r²SCAN+rVV10 at one k-point, without spin. A cell counts as relaxed if no force is over 0.15 eV/Å. A learned potential proposes how the ions follow a strain or a field, and directions in which it slides are pinned. That can leave one cell's modulus a fifth too high. The moduli are Voigt's averages, an upper bound. Neighbours are counted within 1.32 times the cation's usual distance to its three nearest anions, and their means are over the cations. The mean bond length averages each kind of bond's median. The formation energy is from the elements' crystals and molecules, whose runs had their own cutoff and k-meshes, with no correction. The electrons' responses are plain r²SCAN's. The spectrum is of independent electrons on a finer mesh, with the empty bands raised by HSE06's shift. Tauc's line is fitted where α is 30,000 to 100,000 per cm, and no gap is given where it ends well below the cells' lowest transitions. The index is at 633 nm, from ε∞ in a finite field, with that spectrum's dispersion.", "check_against_measurements": {"summary": "Against measurements on dense films and bulk glasses of oxides and oxynitrides, this method's mean error, and its root-mean-square error in a change, were: density 1% low and 5% (45 cases); Young's modulus 18% low and 21% (29 cases); index 1% high and 3% (34 cases); dielectric constant κ 3% low and 37% (76 cases); Tauc gap 13% low and 23% (31 cases, and 1 with no value). Over amorphous materials of all sorts, they were 1% high and 2% for 50 bond lengths, and 1% high and 13% for 53 coordination numbers. No formation energy or thermal conductivity was compared.", "properties": {"density": {"bar": "met", "least_change_taken_as_resolved": "12%"}, "Young's modulus": {"bar": "missed, with an error in a change of 21% (23% among films), against a bar of 11% and 64% for predicting no change", "least_change_taken_as_resolved": "26%"}, "refractive index": {"bar": "missed, with an error in a change of 4.1% among films, against a bar of 3.5% and 19% for predicting no change", "least_change_taken_as_resolved": "7%"}, "dielectric constant κ": {"bar": "missed, with an error in a change of 37% (45% among films), against a bar of 15% and 90% for predicting no change", "least_change_taken_as_resolved": "57%"}, "Tauc gap": {"bar": "missed, with an error in a change of 23%, against a bar of 9% and 39% for predicting no change", "least_change_taken_as_resolved": "26%"}, "mean bond length": {"bar": "missed, with an error in a change of 2.7% among films, against a bar of 2% and 22% for predicting no change", "least_change_taken_as_resolved": "4%"}, "mean coordination number": {"bar": "missed, with an error in a change of 13% (15% among films), against a bar of 10% and 69% for predicting no change", "least_change_taken_as_resolved": "17%"}}}, "density_g_per_cm3": {"mean": 2.414, "standard_error": 0.042, "cells": 6}, "youngs_modulus_gpa": {"mean": 61.888, "standard_error": 3.226, "cells": 6}, "refractive_index": {"mean": 1.578, "standard_error": 0.02, "cells": 4}, "static_dielectric_constant": {"mean": 5.018, "standard_error": 0.207, "cells": 4}, "tauc_gap_ev": {"mean": 4.778, "standard_error": 0.053, "cells": 4}, "mean_coordination": {"mean": 3.971, "standard_error": 0.025, "cells": 6}, "mean_bond_length_angstrom": {"mean": 1.64, "standard_error": 0.002, "cells": 6}, "formation_energy_ev_per_atom": {"mean": -2.963, "standard_error": 0.006, "cells": 6}, "reuss_lower_bound_on_youngs_modulus_gpa": 53.715, "neighbours": {"Al": {"O": {"number": 4.0, "median_distance_angstrom": 1.746}}, "B": {"O": {"number": 3.045, "median_distance_angstrom": 1.369}}, "O": {"Al": {"number": 0.142, "median_distance_angstrom": 1.746}, "B": {"number": 0.17, "median_distance_angstrom": 1.369}, "Si": {"number": 1.457, "median_distance_angstrom": 1.62}, "Ti": {"number": 0.307, "median_distance_angstrom": 1.834}}, "Si": {"O": {"number": 4.014, "median_distance_angstrom": 1.62}}, "Ti": {"O": {"number": 4.481, "median_distance_angstrom": 1.834}}}, "spectrum": {"note": "Near and below the gap it includes the defect states that so fast a quench leaves.", "photon_energy_ev": [3.8, 4.3, 4.8, 5.3, 5.8, 6.3, 6.8, 7.3, 7.8], "epsilon_2": [0.001, 0.002, 0.047, 0.199, 0.617, 0.793, 0.863, 0.891, 0.848]}, "notes_on_the_results": {"remarks": ["HSE06's highest filled and lowest empty levels at Γ, which may be a defect's, lie 4.49, 5.41, 3.80, 4.11 eV apart in the cells. It puts the six levels on each side of the gap 1.35 eV further apart, on average, than r²SCAN does.", "Tauc's line is fitted to the cells' mean r²SCAN spectrum of independent electrons, raised by that much, where α is 30,000 to 100,000 cm⁻¹. α first reaches 10,000 cm⁻¹ at 4.90 eV and 100,000 cm⁻¹ at 5.80 eV.", "The cells' own indices are 1.609, 1.519, 1.602, 1.582, and those cells' mean density is 2.435 g/cm³."]}, "run_times": ["melt and quench on the learned potential PET-MAD-S 1.6 (with VASP's single points, to correct its pressure), 6 runs (99 to 102 atoms): 5,229 to 5,817 s each on 4 vCPUs (AMD EPYC, Intel Xeon).", "r²SCAN+rVV10 relaxation in VASP, 6 runs (99 to 102 atoms): 313 to 953 s each on 16 vCPUs (AMD EPYC, Intel Xeon).", "r²SCAN response to a field in VASP, 4 runs (99 to 102 atoms): 875 to 2,867 s each on 16 vCPUs (AMD EPYC, Intel Xeon).", "r²SCAN response to a field in VASP (again, by damped steps, as the Born charges had missed their sum rule), 4 runs (99 to 102 atoms): 1,701 to 2,914 s each on 16 vCPUs (AMD EPYC).", "r²SCAN+rVV10 force constants in VASP, 4 runs (99 to 102 atoms): 495 to 855 s each on 16 vCPUs (AMD EPYC, Intel Xeon).", "r²SCAN+rVV10 elastic constants in VASP, 6 runs (99 to 102 atoms): 718 to 1,594 s each on 16 vCPUs (AMD EPYC, Intel Xeon).", "HSE06 levels in VASP, 4 runs (99 to 102 atoms): 131 to 177 s each on 16 vCPUs (AMD EPYC, Intel Xeon).", "r²SCAN optical spectrum in VASP, 4 runs (99 to 102 atoms): 493 to 611 s each on 16 vCPUs (AMD EPYC, Intel Xeon)."]}